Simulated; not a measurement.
{"formula": "Fe2NiPdN", "space_group": "P4/mmm", "property": "surface energy and work function", "of": {"face": "(0 0 1)", "terminations": ["NiPd, with Fe2N at 1.88 Å beneath it as cut", "Fe2N, with NiPd at 1.88 Å beneath it as cut"]}, "method": {"name": "r²SCAN on a slab", "program": "dft", "known_error": "In our r²SCAN tests on four faces of Fe and Ni, work functions were 0.25 to 1.0 eV too low, and Fe's mean surface energy matched measurement; other magnets' are untested."}, "notes": ["The slab was started in the crystal's magnetic order, and no other was tried at the face.", "The surface stress is rough: in our test on one face of a metal, it went from 0.8 to 1.9 N/m with the mesh and the thickness.", "The moments are sizes, for each element's outermost atoms, however deep those lie. Each is within a sphere whose radius is about 0.4 of its atom's shortest bond, so a change in that bond at the face changes the value by that alone.", "The cut breaks 26.8 Fe–Ni (2.70 Å), 26.8 Fe–Pd (2.70 Å) and 6.7 Ni–N (1.88 Å) bonds per nm², for the two new faces together.", "The slab's two sides differ, so its energy and stress are their means, and any pair of numbers is in the order of the terminations.", "The slab is bare and stoichiometric. A learned potential (PET-OMat) chose its cut and starting positions, from which r²SCAN relaxed it, with its middle held. A reconstruction may have been missed, and no other thickness was tried.", "The remaining notes are on the crystal's structure and ground state.", "r²SCAN can give a metal moments that are too large, or that the real one lacks, and can choose the wrong order."], "structure": {"cell": {"a": 3.862, "c": 3.766}, "sites": [["Fe", "2e", 0, 0.5, 0.5], ["Ni", "1a", 0, 0, 0], ["Pd", "1c", 0.5, 0.5, 0], ["N", "1b", 0, 0, 0.5]], "relaxed_in": "r²SCAN", "starting_structure": "a calculated one from the Alexandria database", "slab": {"atoms": 15, "thickness_A": 11.3, "surface_cell": {"a": 3.86, "b": 3.86, "gamma": 90.0}}}, "values": {"mean_surface_energy_J_per_m2": 1.8, "work_function_eV": [4.5, 4.1], "mean_tensile_surface_stress_averaged_over_directions_N_per_m": 2.0, "outer_atoms_move_out_from_slab_middle_A": [{"Ni": -0.06, "Pd": -0.08}, {"Fe": -0.1, "N": 0.09}], "moment_within_spheres_of_topmost_atoms_μB": [{"Ni": 0.23, "Pd": 0.36, "Fe": 2.81}, {"Ni": 0.48, "Pd": 0.43, "Fe": 2.93}], "their_moment_within_spheres_in_the_crystal_μB": [{"Ni": 0.36, "Pd": 0.38, "Fe": 2.8}, {"Ni": 0.36, "Pd": 0.38, "Fe": 2.8}]}, "ground_state": {"method": "r²SCAN", "program": "dft", "energy_above_hull_meV_per_atom": 0, "magnetic_order": "ferromagnetic"}, "run_times": {"this_property": ["The learned potential PET-OMat, first guess at the structure, which DFT may not use (5 atoms): 8 s on 4 vCPUs (AMD EPYC).", "The learned potential PET-OMat, screening and relaxations of candidate slabs, 3 runs (at most 96 atoms): from 29 s (1 face) to 2.1 min (12 faces) on 16 vCPUs (AMD EPYC), summing to 3.4 min.", "r²SCAN relaxation in a fixed cell, 4 runs (spin-polarised, cell with vacuum, 5 steps): from 40 s (40 atoms, 35 k-points) to 1.8 min (20 atoms, 70 k-points) on 16 vCPUs, summing to 4.7 min.", "r²SCAN single point, 5 runs (spin-polarised): from 42 s (20 atoms, 150 k-points, cell with vacuum) to 6.0 min (40 atoms, 80 k-points, cell with vacuum) on 16 vCPUs, summing to 11 min.", "r²SCAN single point, 3 runs (5 atoms, spin-polarised): from 56 s (3,528 k-points) to 2.3 min (3,600 k-points) on 4 vCPUs (Intel Xeon), summing to 4.6 min.", "Together these used 5.4 vCPU-hours.", "These runs were for 4 cuts of its faces together."]}}